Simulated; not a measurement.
{"subject": "β-Ga₂O₃ with Sb on 2.5% of the Ga sites (9.5×10²⁰ cm⁻³)", "series": ["Dopants on 2.5% of the Ga sites of β-Ga₂O₃ (9.5×10²⁰ cm⁻³)", "Sb on Ga in β-Ga₂O₃"], "host": {"name": "β-Ga₂O₃", "space_group": "C2/m", "conventional_vectors_ang": {"a": [12.256, 0.0, 0.005], "b": [0.0, 3.04, 0.0], "c": [-1.389, 0.0, 5.641]}, "about": "Its lattice was relaxed beforehand in our DFT code, with r²SCAN.", "conduction_edge_at": "Γ", "valence_edge_at": "a point 0.70 Å⁻¹ from Γ"}, "cell": {"about": "One neutral dopant in a periodic cell with the undoped lattice, so the dopants form an ordered array, all of them substitutional, with no pairs, clusters or compensating defects. It doesn't show whether so much can be dissolved, or how much of it would be active in a real sample. In particular, one neutral dopant can't form a negative DX centre by taking another's electron.", "formula": "Ga39O60Sb", "nearest_dopants_apart_ang": 10.6, "vectors_ang": [[4.74, 7.599, 5.643], [-4.74, 7.599, -5.643], [-2.777, 0.0, 11.282]]}, "structure": {"method": "r²SCAN in VASP 6.6.1 (our patched build), on a k-mesh of 3×3×3, through Γ, with our own optimiser. PBEsol first relaxed 12 starts with no symmetry in a cell of 60 atoms: the dopant on each of the 2 distinct sites, and on the best one or two, with its neighbours moved out or in, with a bond broken in either of two ways, and shaken. r²SCAN then relaxed the lowest few there, each with the symmetry that it nearly had, and the best once more with no symmetry and a bond stretched. That search was repeated in a cell of 30 atoms, where free electrons cost more, and its best form, if new, was tried too. The lowest, and up to five others that might be lower at this concentration, were then relaxed in this cell. A form with less symmetry is taken only if it's lower by about 0.03 eV. In r²SCAN, a dopant whose valence differs from the replaced atom's began with a moment, and unless one is given lost it, or was lower without it. A hybrid's own relaxation, which wasn't run, might trap a carrier that this leaves free.", "known_error": "The search can miss a lower form for a dopant with two or more spare electrons. ", "site": "Ga 4i, beside 6 O", "point_group": "m", "keeps_the_site's_symmetry": true, "dopant's_move_ang": 0.14, "bonds_ang": ["O 2.170", "O 2.176", "O 2.176", "O 2.213", "O 2.290", "O 2.290"], "the_replaced_atom's_bonds_ang": ["O 1.938", "O 1.945", "O 1.945", "O 2.012", "O 2.073", "O 2.073"], "atoms_near_the_dopant_ang": ["Sb 0.000 0.000 0.000", "O 2.158 0.000 0.234", "O -0.525 1.775 1.144", "O -0.524 -1.775 1.144", "O -2.029 0.000 -0.883", "O 0.120 1.650 -1.583", "O 0.120 -1.650 -1.583", "Ga -0.016 3.121 -0.140", "Ga -0.016 -3.121 -0.140", "O 1.063 0.000 2.985", "Ga -1.763 1.542 -2.258", "Ga -1.763 -1.541 -2.258", "Ga 0.082 1.566 2.862", "Ga 0.082 -1.566 2.862", "Ga -3.309 0.000 0.483", "Ga 3.015 -1.572 0.522", "Ga 3.015 1.572 0.522", "O 2.452 0.000 -2.540", "O -2.765 0.000 2.240", "Ga 1.481 1.537 -2.852", "Ga 1.481 -1.537 -2.852", "O 1.899 -3.019 0.214", "O 1.899 3.019 0.214", "O -1.364 0.000 -3.383", "O -1.922 3.065 -0.837", "O -1.922 -3.065 -0.837"], "other_forms": [{"energy_over_it_eV": 0.32, "site": "Ga 4i, beside 4 O", "point_group": "1", "keeps_the_site's_symmetry": false, "dopant's_move_ang": 0.35, "bonds_ang": ["O 1.994", "O 2.024", "O 2.046", "O 2.098"]}]}, "lattice_strain": {"method": "r²SCAN in VASP 6.6.1 (our patched build): the doped cell's stress, less the undoped cell's and corrected for the plane waves' cutoff and the forces left on its atoms, over the host's stiffness. This is the strain that would free the cell, to first order, averaged over the dopant's orientations. It includes the free carriers' own effect. The bands below are at the undoped lattice, and the gap's further change is the undoped host's under this strain, in r²SCAN.", "known_error": "Against measured lattices, for 17 dopants in Si, Ge, diamond, GaAs, GaSb and two oxides, the median error in the strain over the dopants' density was 0.25 Å³, or 9%, with every sign right, which passed our check. In those oxides, Nb's in SrTiO₃ was 1% too large, and Sn's in In₂O₃ 37% too small. It has no layered host.", "mean_linear_strain_percent": 0.455, "by_axis_percent": {"along a": 0.485, "along b": 0.56, "normal to a and b": 0.319}, "linear_strain_over_the_dopants'_density_ang3": 4.78, "gap's_further_change_eV": -0.108}, "bands": {"method": "Each method is a self-consistent run in VASP 6.6.1 (our patched build) on the structure above, with a Gaussian smearing of 0.08 eV and no spin–orbit coupling. Our own script unfolds its orbitals by projecting them on the host's Bloch states. A doped cell's band edge is where most of the weight of the host's edge state has gone, so the dopant's own states may lie in the gap beyond it. Where the dopant splits degenerate states, an edge or valley is the mean of those that fold onto one k-point of the cell. Changes are from the same cell with no dopant, and an edge's own shift is against the mean potential at the cores of the host's atoms beyond the dopant's neighbours. A share on an atom is that of the weight within all the atoms' spheres. Carriers count as free where over half of their orbital (or 35%, if that gives a whole number of them) lies on the host's few states nearest the edge, or nearly all on its nearest dozen, and the edge itself holds some. Two filled orbitals that share one such state evenly count as one. The plane waves reach 430 eV, with the PAW files Ga_d_GW, O_GW and Sb_GW. Levels are from the doped cell's valence edge, and their ranges are over the k-points that were run. The dopant's own are the states with over a quarter of their weight on it, within the energies that were looked at. For these levels, an edge that isn't well defined is taken as the undoped cell's, aligned by the potential at the cores, or, in a cell with no free carriers or partly filled band, as its lowest empty level, if that is higher.", "known_error": "Which of a dopant's carriers are bound, and its own levels, weren't checked against measurements, and one dopant in a cell can't be a mixture of charge states. Mo on 6.25% of In₂O₃'s In sites has no free electrons here in HSE06, though measured Mo-doped films have 2 to 5×10²⁰ cm⁻³. In our tests on F in ZnO and Al in Si, a cutoff of 620 eV with finer grids moved the meta-GGAs' change of gap, Fermi level and mass by at most 1%. For Al in 54 atoms of Si, a finer k-mesh moved HSE06's by 3%, 1% and under 1%. The array's shape matters. For 147 dopants in two shapes of cell, scaled to one concentration, r²SCAN's change of gap differed by a median of 0.012 eV (28% of it), and for one in ten by over 0.04 eV, or more than its own size. ", "HSE06, a screened hybrid": {"k_mesh": "2×2×2, shifted off Γ", "spin": "It was run without spin.", "outcome": "It gives no free carriers.", "undoped_gap_eV": 4.151, "conduction_edge": {"note": "It isn't well defined, since the dopant spreads its weight over levels that lie well apart.", "split_between": [{"shift_eV": -1.635, "weight_percent": 26}, {"shift_eV": 0.348, "weight_percent": 73}]}, "valence_edge": {"shift_eV": -0.013, "weight_kept_percent": 97, "on_the_dopant_percent": 0.1}, "gap_between_the_cell's_filled_and_empty_bands_at_the_k_points_run_eV": 1.817, "conduction_band_at_the_level_that_one_electron_for_each_dopant_would_reach": {"slope_over_the_undoped_band's": 0.93, "with_only_the_seven_nearest_put_down_to_the_array": 0.91, "with_the_array's_own_slowing": 0.84, "weight_kept_percent": 86, "on_the_dopant_percent": 2.6, "mostly_in_its_shell": "s", "on_the_replaced_atom_when_undoped_percent": 1.3}, "impurity_bands_in_the_gap": [{"mean_eV": 2.67, "range_eV": [2.53, 2.69], "filled_percent": 100, "on_the_dopant_percent": 36, "on_its_neighbours_percent": 52, "can_hold_electrons": 2}], "dopant's_own_levels": [{"shell": "s", "lies": "in the gap", "mean_eV": 2.67, "range_eV": [2.64, 2.69], "filled_percent": 100, "on_the_dopant_percent": 36}], "energies_looked_at_eV": [-1.2, 8.0]}, "r²SCAN, a meta-GGA": {"k_mesh": "3×3×3, through Γ", "spin": "It was run without spin.", "outcome": "It gives no free carriers.", "undoped_gap_eV": 2.964, "conduction_edge": {"note": "It isn't well defined, since the dopant spreads its weight over levels that lie well apart.", "split_between": [{"shift_eV": -0.926, "weight_percent": 40}, {"shift_eV": 0.429, "weight_percent": 59}]}, "valence_edge": {"shift_eV": -0.017, "weight_kept_percent": 97, "on_the_dopant_percent": 0.1}, "gap_between_the_cell's_filled_and_empty_bands_at_the_k_points_run_eV": 1.1, "conduction_band_at_the_level_that_one_electron_for_each_dopant_would_reach": {"slope_over_the_undoped_band's": 0.93, "with_only_the_seven_nearest_put_down_to_the_array": 0.91, "with_the_array's_own_slowing": 0.83, "weight_kept_percent": 84, "on_the_dopant_percent": 2.9, "mostly_in_its_shell": "s", "on_the_replaced_atom_when_undoped_percent": 1.3}, "impurity_bands_in_the_gap": [{"mean_eV": 2.26, "range_eV": [2.06, 2.31], "filled_percent": 100, "on_the_dopant_percent": 34, "on_its_neighbours_percent": 51, "can_hold_electrons": 2}], "dopant's_own_levels": [{"shell": "s", "lies": "in the gap", "mean_eV": 2.27, "range_eV": [2.06, 2.31], "filled_percent": 100, "on_the_dopant_percent": 34}], "energies_looked_at_eV": [-1.2, 6.9]}, "TASK, a meta-GGA made for band gaps": {"k_mesh": "3×3×3, through Γ", "spin": "It was run without spin.", "outcome": "It gives no free carriers.", "undoped_gap_eV": 4.059, "conduction_edge": {"note": "It isn't well defined, since the dopant spreads its weight over levels that lie well apart.", "split_between": [{"shift_eV": -1.569, "weight_percent": 24}, {"shift_eV": 0.306, "weight_percent": 75}]}, "valence_edge": {"shift_eV": -0.013, "weight_kept_percent": 97, "on_the_dopant_percent": 0.1}, "gap_between_the_cell's_filled_and_empty_bands_at_the_k_points_run_eV": 1.731, "conduction_band_at_the_level_that_one_electron_for_each_dopant_would_reach": {"slope_over_the_undoped_band's": 0.94, "with_only_the_seven_nearest_put_down_to_the_array": 0.92, "with_the_array's_own_slowing": 0.85, "weight_kept_percent": 87, "on_the_dopant_percent": 2.2, "mostly_in_its_shell": "s", "on_the_replaced_atom_when_undoped_percent": 1.3}, "impurity_bands_in_the_gap": [{"mean_eV": 2.62, "range_eV": [2.5, 2.65], "filled_percent": 100, "on_the_dopant_percent": 36, "on_its_neighbours_percent": 53, "can_hold_electrons": 2}], "dopant's_own_levels": [{"shell": "s", "lies": "in the gap", "mean_eV": 2.62, "range_eV": [2.5, 2.65], "filled_percent": 100, "on_the_dopant_percent": 36}], "energies_looked_at_eV": [-1.2, 7.9]}, "LAK, a meta-GGA made for gaps and bonding": {"k_mesh": "3×3×3, through Γ", "spin": "It was run without spin.", "outcome": "It gives no free carriers.", "undoped_gap_eV": 3.245, "conduction_edge": {"note": "It isn't well defined, since the dopant spreads its weight over levels that lie well apart.", "split_between": [{"shift_eV": -1.02, "weight_percent": 37}, {"shift_eV": 0.411, "weight_percent": 63}]}, "valence_edge": {"shift_eV": -0.017, "weight_kept_percent": 97, "on_the_dopant_percent": 0.1}, "gap_between_the_cell's_filled_and_empty_bands_at_the_k_points_run_eV": 1.202, "conduction_band_at_the_level_that_one_electron_for_each_dopant_would_reach": {"slope_over_the_undoped_band's": 0.93, "with_only_the_seven_nearest_put_down_to_the_array": 0.91, "with_the_array's_own_slowing": 0.83, "weight_kept_percent": 84, "on_the_dopant_percent": 2.9, "mostly_in_its_shell": "s", "on_the_replaced_atom_when_undoped_percent": 1.3}, "impurity_bands_in_the_gap": [{"mean_eV": 2.43, "range_eV": [2.24, 2.47], "filled_percent": 100, "on_the_dopant_percent": 35, "on_its_neighbours_percent": 50, "can_hold_electrons": 2}], "dopant's_own_levels": [{"shell": "s", "lies": "in the gap", "mean_eV": 2.43, "range_eV": [2.24, 2.47], "filled_percent": 100, "on_the_dopant_percent": 36}], "energies_looked_at_eV": [-1.2, 7.2]}, "agreement": "The methods agree on the number of free carriers."}, "run_times": ["PBEsol relaxation of a doped cell in VASP, 24 runs (30 to 60 atoms): 71 to 1,013 s each on 8 vCPUs (AMD EPYC, Intel Xeon).", "r²SCAN relaxation of a doped cell in VASP, 15 runs (30 to 100 atoms): 789 to 3,529 s each on 32 vCPUs (AMD EPYC, Intel Xeon).", "r²SCAN relaxation of a doped cell in VASP, 2 runs (30 atoms): 1,161 to 1,915 s each on 16 vCPUs (AMD EPYC, Intel Xeon).", "r²SCAN bands of the doped cell in VASP (100 atoms): 1,913 s on 32 vCPUs (AMD EPYC).", "r²SCAN bands of the undoped cell in VASP (100 atoms): 1,295 s on 32 vCPUs (AMD EPYC).", "TASK bands of the doped cell in VASP (100 atoms): 2,194 s on 32 vCPUs (AMD EPYC).", "TASK bands of the undoped cell in VASP (100 atoms): 990 s on 32 vCPUs (AMD EPYC).", "LAK bands of the doped cell in VASP (100 atoms): 786 s on 32 vCPUs (AMD EPYC).", "LAK bands of the undoped cell in VASP (100 atoms): 1,536 s on 32 vCPUs (AMD EPYC).", "HSE06 bands of the doped cell in VASP (100 atoms): 16,040 s on 32 vCPUs (AMD EPYC).", "HSE06 bands of the undoped cell in VASP (100 atoms): 15,201 s on 32 vCPUs (AMD EPYC).", "r²SCAN stress of the doped cell in VASP (100 atoms): 2,150 s on 32 vCPUs (AMD EPYC).", "r²SCAN stress of the undoped cell in VASP (100 atoms): 1,698 s on 32 vCPUs (AMD EPYC)."]}